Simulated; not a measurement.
{"formula": "CuS2O7", "space_group": "P-1", "property": "band gap and magnetic moments under pressure", "method": {"name": "r²SCAN, from cells of slightly less and more volume with the shape and atoms relaxed, at 0 K", "program": "dft", "known_error": "In our tests of r²SCAN on nine mostly stiff crystals without moments, the gap's dE/d ln V was on average 1.0 eV from the measured one and its dE/dP 7 meV per GPa, though a soft crystal's error per GPa can be many times that, and those tests say nothing of a magnet's slopes."}, "notes": ["The remaining notes are on the crystal's structure and ground state.", "r²SCAN can choose the wrong magnetic order, or give one to a crystal that really has none."], "caution": "Some of these results are doubtful; see the notes after them.", "structure": {"cell": {"a": 5.047, "b": 6.774, "c": 8.173, "alpha": 88.65, "beta": 89.54, "gamma": 78.04}, "sites": [["Cu", "1a", 0, 0, 0], ["Cu", "1h", 0.5, 0.5, 0.5], ["S", "2i", 0.0448, 0.6339, 0.7415], ["S", "2i", 0.3718, 0.2474, 0.8136], ["O", "2i", 0.0791, 0.2028, 0.1536], ["O", "2i", 0.1444, 0.4676, 0.332], ["O", "2i", 0.1634, 0.1262, 0.8197], ["O", "2i", 0.2229, 0.4736, 0.8715], ["O", "2i", 0.2465, 0.6919, 0.6304], ["O", "2i", 0.4164, 0.8056, 0.0686], ["O", "2i", 0.4533, 0.2697, 0.6438]], "relaxed_in": "r²SCAN", "starting_structure": "a guess, made by putting other elements into another crystal's structure, and relaxing or resizing it with learned potentials"}, "values": {"gap_slope_with_pressure_meV_per_GPa": -46.8, "gap_slope_with_log_volume_eV": 1.63, "least_direct_gap_slope_with_log_volume_eV": null, "log_moment_slope_with_log_volume": -0.01, "hydrostatic_bulk_modulus_GPa": 34.7}, "ground_state": {"method": "r²SCAN", "program": "dft", "energy_above_hull_meV_per_atom": 0, "band_gap_eV": 1.44, "magnetic_order": "antiferromagnetic"}, "notes_on_the_results": {"notes": ["With 2% less and more volume (steps of 0.02 in ln V), and the shape and atoms relaxed, in the same magnetic order, the pressure changes by +0.74 and −0.65 GPa, which is a bulk modulus of 34.7 GPa. Each 1% of volume changes a by 0.36%, b by 0.34% and c by 0.28%, and the angles too.", "The r²SCAN gap changes by −35 meV when squeezed and by +30 meV when stretched, so dE/d ln V is 1.63 eV and dE/dP is −46.8 meV per GPa.", "The least direct gap changes by −45 meV when squeezed and by +32 meV when stretched. Those make no single slope. The squeezed side alone gives a dE/d ln V of 2.23 eV and the stretched side 1.61, and neither counts as a result.", "The integral of the spin density's size, which is 0.10 μB per atom, changes by +0.01% when squeezed and by −0.02% when stretched, so d ln m/d ln V is −0.01.", "The remaining notes are on the crystal's structure and ground state.", "Without a U, the gap in r²SCAN of a compound with moments on an open d shell can be several times too narrow."]}, "run_times": {"this_property": ["r²SCAN relaxation in a fixed cell, 11 runs (40 atoms, 84 k-points, spin-polarised): from 67 s (2 steps) to 2.6 min (7 steps) on 16 vCPUs (AMD EPYC), summing to 22 min.", "r²SCAN single point with band energies, 3 runs (40 atoms, 84 k-points, spin-polarised): from 52 s to 62 s (both of those: bands at 41 k-points) on 16 vCPUs (AMD EPYC), summing to 2.8 min.", "Together these used 6.7 vCPU-hours."]}}